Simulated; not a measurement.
{"formula": "BaPuCl4", "space_group": "C2/c", "property": "Bader charges", "method": {"name": "r²SCAN+U (U = 1 eV on Pu), with Bader's analysis of the density", "program": "our DFT code", "known_error": "In our tests on over 100 crystals, our DFT code's and VASP's mean charges of an element differed by 0.01 e in the median, and by about 0.3 e at most, in perchlorates, where our DFT code's match a calculation with all the electrons."}, "notes": ["A Bader charge is not an oxidation state: in a salt it's usually smaller, and in an alloy it also counts how the atoms share the space.", "Our own script averages the atoms' charges, and gives any maximum of the density on a bond between two like atoms of a non-metal or metalloid to those atoms.", "The values leave out spin–orbit coupling.", "The remaining notes are on the crystal's structure and ground state.", "In our tests, r²SCAN+U put plutonium's dihalides, Pu₂Cl₅ and Pu₂Br₅ 40 to 110 meV per atom below mixtures of the metal and the trihalide. That is doubtful, since a study of the phase diagram of Pu and PuCl₃ found no lower chloride (Los Alamos report LADC-5728).", "The ground state's two gaps alone don't show whether spin–orbit coupling has inverted the bands.", "With spin–orbit coupling a gap in r²SCAN+U is usually too narrow, unless the bands are inverted, so it needn't be nearer the real one than the gap without.", "r²SCAN+U can choose the wrong magnetic order, or give one to a crystal that really has none."], "caution": "The crystal's structure or ground state is in some doubt; see the notes after the results.", "values": {"mean_charges_e": {"Ba": 1.63, "Pu": 1.5, "Cl": -0.78}, "mean_basin_volumes_Å3": {"Ba": 26.7, "Pu": 21.6, "Cl": 30.9}}, "structure": {"cell": {"a": 9.295, "b": 13.459, "c": 6.725, "beta": 122.32}, "sites": [["Ba", "4e", 0, 0.1379, 0.25], ["Pu", "4e", 0, 0.503, 0.25], ["Cl", "8f", 0.1107, 0.3286, 0.5728], ["Cl", "8f", 0.2044, 0.0578, 0.7735]], "relaxed_in": "r²SCAN+U (U = 1 eV on Pu)", "starting_structure": "a calculated one from the Alexandria database"}, "ground_state": {"method": "r²SCAN+U", "program": "our DFT code", "energy_above_hull_meV_per_atom": 0, "magnetic_order": "ferromagnetic", "kind_of_order_is_decided_in_this_method": false}, "notes_on_the_results": {"notes": ["The basins leave out 3% of the cell, where the density is under 0.001 electrons per bohr³.", "The remaining notes are on the crystal's structure and ground state.", "The lowest calculated mixture of competing phases rests on the fitted energy of Pu, with which that metal's compounds can be off by 1 eV for each of its atoms. Alloys and other metal-rich compounds of Pu are left out in r²SCAN+U, and one of them might lower the mixture.", "The ground state's moments on plutonium are the spins alone, without the orbital moments that spin–orbit coupling brings. The real moments on plutonium, and their order, may be quite different, or they may vanish.", "The magnetic order is undecided, since the lowest states are too close to rank with confidence."]}, "run_times": {"this_property": ["Our DFT code, r²SCAN+U single point with Bader charges (12 atoms, 120 k-points, spin-polarised): 66 s on 16 vCPUs (Intel Xeon)."]}}